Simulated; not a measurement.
{"material": "amorphous Mg₀.₅Ta₀.₅O₁.₀₇N₀.₄₆ on GaN", "family": "amorphous insulators on GaN and silicon carbide", "design": {"channel": "GaN", "host": "Ta", "guest": "Mg", "share": 0.5, "nitrogen": 0.3}, "what": "one periodic stack of amorphous Mg₀.₅Ta₀.₅O₁.₀₇N₀.₄₆ and GaN(0001), with two interfaces", "formula": "Ga120Mg24Ta24H18N144O57", "method": "Quenched from the melt with the learned potential PET-MAD, and partly relaxed in r²SCAN with the channel's inner planes held. The barriers use this stack's line-up, HSE06 edges for the channel, and dielectric-dependent PBE0 edges for the vibrating glass. The channel is two mirrored halves, whose backs are capped with hydrogen and face each other across a gap.", "check_against_measurements": {"summary": "Barriers for holes were compared with 18 photoemission values from three groups, mostly of simple oxides on GaN. A change of insulator within one group's values was 0.63 eV off, against 1.03 eV for predicting no change, but among the metal oxides alone it was hardly better than predicting no change. Barriers for electrons failed the same check (1.6 eV off, no better than no change), and oxynitrides, the interface's own dipole and the other properties are unchecked.", "properties": {"barrier for holes": {"bar": "missed, with an error in a change of 0.63 eV, where 0.5 was allowed and predicting no change gives 1.03", "least_change_taken_as_resolved": "0.65 eV"}}, "failed": {"barrier for electrons": "an error in a change of 1.63 eV, against a bar of 0.50 and 1.60 for predicting no change"}}, "known_limit": "Against 12 measured cases on GaN and SiC, ten of this method's conduction edges were within about 0.8 eV, as often high as low. MgO's was about 3 eV too low, and that of an oxide of Al and Ti 1.5 eV too high. So a change in the barrier for electrons between insulators was no better than predicting none.", "caveats": ["By our own rule, a cell is partly crystallised if its cations' strongest Bragg peak is over half a perfect crystal's. Glassy ones have 0.15 to 0.4 of it, and some lie between.", "The hybrid's gaps of these glasses can miss those of real films by about 2 eV either way. Silica's is 9.9 eV against a measured 8.9 (Afanas'ev and Stesmans, 2000), and MgO's barriers on GaN are 2.3 eV for holes and 0.1 for electrons, against a measured 1.2 and 2.8 (Supardan and colleagues, 2019)."], "why_null": "On GaN, this method put the conduction edge about 3 eV too low for MgO, and 1.5 eV too high for an oxide of Al and Ti, so it gives no barrier for electrons for insulators like those.", "against_photoemission": "This very pair wasn't compared. In the check's MgO on GaN, the insulator's conduction edge over the channel's valence edge is 2.91 eV below one group's measured value, and the barrier for holes is 1.12 eV above one group's measured value. In the check's Ta₂O₅ on GaN, the insulator's conduction edge over the channel's valence edge is 0.78 eV above one group's measured value, and the barrier for holes is 0.44 eV above one group's measured value. Nitrogen moves the valence edge, and this design may miss by another amount.", "quench_ps": 13.8, "partly_crystallised": false, "strongest_bragg_peak_of_the_cations": 0.183, "barriers_ev": {"electrons": null, "holes": -0.083}, "r2scan_gap_at_one_k_point_ev": 1.612, "largest_force_left_ev_angstrom": 0.101, "structure_from_learned_potential": {"lattice_angstrom": [[9.567, 5.524, 0.0], [-9.567, 5.524, 0.0], [0.0, 0.0, 46.731]], "sites_fractional": [["Ga", 0.0019, 0.502, 0.6003], ["Ga", 0.1686, 0.8334, 0.601], ["Ga", 0.9987, 0.9985, 0.6011], ["Ga", 0.1626, 0.3319, 0.5999], ["Ga", 0.3335, 0.6648, 0.6019], ["Ga", 0.3331, 0.1721, 0.601], ["Ga", 0.4948, 0.4987, 0.6011], ["Ga", 0.6684, 0.8351, 0.592], ["Ga", 0.4993, 0.0032, 0.5927], ["Ga", 0.6684, 0.3401, 0.6011], ["Ga", 0.833, 0.6654, 0.6013], ["Ga", 0.8339, 0.1701, 0.6009], ["N", 0.1713, 0.6697, 0.5864], ["N", 0.3331, 0.0046, 0.5864], ["N", 0.1641, 0.1641, 0.5865], ["N", 0.3312, 0.4989, 0.5868], ["N", 0.5, 0.8352, 0.5863], ["N", 0.5007, 0.3364, 0.5869], ["N", 0.6626, 0.6647, 0.5866], ["N", 0.8339, 0.0024, 0.5858], ["N", 0.6667, 0.171, 0.587], ["N", 0.8341, 0.5024, 0.5862], ["N", 0.9999, 0.8325, 0.5876], ["N", 0.9992, 0.3341, 0.5857], ["Ga", 0.1668, 0.6666, 0.5452], ["Ga", 0.3307, 0.0005, 0.5441], ["Ga", 0.1663, 0.1665, 0.545], ["Ga", 0.3328, 0.4995, 0.5451], ["Ga", 0.4978, 0.8315, 0.5431], ["Ga", 0.5001, 0.3335, 0.5451], ["Ga", 0.6662, 0.6637, 0.5441], ["Ga", 0.8361, 0.0027, 0.5438], ["Ga", 0.6692, 0.1698, 0.5442], ["Ga", 0.8342, 0.5005, 0.5449], ["Ga", 0.9999, 0.833, 0.5454], ["Ga", 0.0009, 0.3344, 0.5447], ["N", 0.0, 0.5, 0.5311], ["N", 0.1667, 0.8333, 0.5311], ["N", 0.0, 0.0, 0.5311], ["N", 0.1667, 0.3333, 0.5311], ["N", 0.3333, 0.6667, 0.5311], ["N", 0.3333, 0.1667, 0.5311], ["N", 0.5, 0.5, 0.5311], ["N", 0.6667, 0.8333, 0.5311], ["N", 0.5, 0.0, 0.5311], ["N", 0.6667, 0.3333, 0.5311], ["N", 0.8333, 0.6667, 0.5311], ["N", 0.8333, 0.1667, 0.5311], ["Ga", 0.0, 0.5, 0.4892], ["Ga", 0.1667, 0.8333, 0.4892], ["Ga", 0.0, 0.0, 0.4892], ["Ga", 0.1667, 0.3333, 0.4892], ["Ga", 0.3333, 0.6667, 0.4892], ["Ga", 0.3333, 0.1667, 0.4892], ["Ga", 0.5, 0.5, 0.4892], ["Ga", 0.6667, 0.8333, 0.4892], ["Ga", 0.5, 0.0, 0.4892], ["Ga", 0.6667, 0.3333, 0.4892], ["Ga", 0.8333, 0.6667, 0.4892], ["Ga", 0.8333, 0.1667, 0.4892], ["N", 0.1667, 0.6667, 0.4755], ["N", 0.3333, 1.0, 0.4755], ["N", 0.1667, 0.1667, 0.4755], ["N", 0.3333, 0.5, 0.4755], ["N", 0.5, 0.8333, 0.4755], ["N", 0.5, 0.3333, 0.4755], ["N", 0.6667, 0.6667, 0.4755], ["N", 0.8333, 1.0, 0.4755], ["N", 0.6667, 0.1667, 0.4755], ["N", 0.8333, 0.5, 0.4755], ["N", 0.0, 0.8333, 0.4755], ["N", 1.0, 0.3333, 0.4755], ["Ga", 0.1667, 0.6667, 0.4337], ["Ga", 0.3333, 1.0, 0.4337], ["Ga", 0.1667, 0.1667, 0.4337], ["Ga", 0.3333, 0.5, 0.4337], ["Ga", 0.5, 0.8333, 0.4337], ["Ga", 0.5, 0.3333, 0.4337], ["Ga", 0.6667, 0.6667, 0.4337], ["Ga", 0.8333, 1.0, 0.4337], ["Ga", 0.6667, 0.1667, 0.4337], ["Ga", 0.8333, 0.5, 0.4337], ["Ga", 0.0, 0.8333, 0.4337], ["Ga", 1.0, 0.3333, 0.4337], ["N", 0.0, 0.5, 0.42], ["N", 0.1667, 0.8333, 0.42], ["N", 0.0, 0.0, 0.42], ["N", 0.1667, 0.3333, 0.42], ["N", 0.3333, 0.6667, 0.42], ["N", 0.3333, 0.1667, 0.42], ["N", 0.5, 0.5, 0.42], ["N", 0.6667, 0.8333, 0.42], ["N", 0.5, 0.0, 0.42], ["N", 0.6667, 0.3333, 0.42], ["N", 0.8333, 0.6667, 0.42], ["N", 0.8333, 0.1667, 0.42], ["Ga", 0.0, 0.5, 0.3781], ["Ga", 0.1667, 0.8333, 0.3781], ["Ga", 0.0, 0.0, 0.3781], ["Ga", 0.1667, 0.3333, 0.3781], ["Ga", 0.3333, 0.6667, 0.3781], ["Ga", 0.3333, 0.1667, 0.3781], ["Ga", 0.5, 0.5, 0.3781], ["Ga", 0.6667, 0.8333, 0.3781], ["Ga", 0.5, 0.0, 0.3781], ["Ga", 0.6667, 0.3333, 0.3781], ["Ga", 0.8333, 0.6667, 0.3781], ["Ga", 0.8333, 0.1667, 0.3781], ["N", 0.1667, 0.6667, 0.3644], ["N", 0.3333, 1.0, 0.3644], ["N", 0.1667, 0.1667, 0.3644], ["N", 0.3333, 0.5, 0.3644], ["N", 0.5, 0.8333, 0.3644], ["N", 0.5, 0.3333, 0.3644], ["N", 0.6667, 0.6667, 0.3644], ["N", 0.8333, 1.0, 0.3644], ["N", 0.6667, 0.1667, 0.3644], ["N", 0.8333, 0.5, 0.3644], ["N", 0.0, 0.8333, 0.3644], ["N", 1.0, 0.3333, 0.3644], ["H", 0.3333, 1.0, 0.3426], ["H", 0.1667, 0.1667, 0.3426], ["H", 0.3333, 0.5, 0.3426], ["H", 0.5, 0.8333, 0.3426], ["H", 0.6667, 0.6667, 0.3426], ["H", 0.6667, 0.1667, 0.3426], ["H", 0.8333, 0.5, 0.3426], ["H", 0.0, 0.8333, 0.3426], ["H", 1.0, 0.3333, 0.3426], ["Ga", 0.005, 0.5031, 0.9993], ["Ga", 0.1676, 0.8368, 0.0006], ["Ga", 0.9999, 0.001, 0.001], ["Ga", 0.1678, 0.3336, 0.0029], ["Ga", 0.3366, 0.6693, 0.9992], ["Ga", 0.3374, 0.1682, 1.0], ["Ga", 0.499, 0.4986, 0.001], ["Ga", 0.6652, 0.8322, 0.0011], ["Ga", 0.5014, 0.0033, 0.9986], ["Ga", 0.673, 0.336, 0.9992], ["Ga", 0.8393, 0.6693, 0.9987], ["Ga", 0.8329, 0.1644, 0.9994], ["N", 0.1699, 0.6699, 0.0133], ["N", 0.3335, 0.0018, 0.0138], ["N", 0.169, 0.1661, 0.014], ["N", 0.3342, 0.5016, 0.0145], ["N", 0.5006, 0.8365, 0.0139], ["N", 0.5038, 0.3336, 0.0135], ["N", 0.6705, 0.6653, 0.0131], ["N", 0.8328, 0.9994, 0.0146], ["N", 0.6699, 0.1693, 0.0137], ["N", 0.839, 0.5046, 0.0132], ["N", 0.9998, 0.8334, 0.0139], ["N", 0.9998, 0.3336, 0.0135], ["Ga", 0.1673, 0.667, 0.0552], ["Ga", 0.3338, 0.0003, 0.0554], ["Ga", 0.1672, 0.166, 0.0559], ["Ga", 0.3338, 0.5011, 0.056], ["Ga", 0.4998, 0.8341, 0.0554], ["Ga", 0.5008, 0.3331, 0.0554], ["Ga", 0.6679, 0.6667, 0.0554], ["Ga", 0.8332, 0.0002, 0.0559], ["Ga", 0.667, 0.1668, 0.0552], ["Ga", 0.8342, 0.5008, 0.0552], ["Ga", 0.9997, 0.8327, 0.0557], ["Ga", 0.999, 0.3332, 0.0555], ["N", 0.0, 0.5, 0.0693], ["N", 0.1667, 0.8333, 0.0693], ["N", 0.0, 0.0, 0.0693], ["N", 0.1667, 0.3333, 0.0693], ["N", 0.3333, 0.6667, 0.0693], ["N", 0.3333, 0.1667, 0.0693], ["N", 0.5, 0.5, 0.0693], ["N", 0.6667, 0.8333, 0.0693], ["N", 0.5, 0.0, 0.0693], ["N", 0.6667, 0.3333, 0.0693], ["N", 0.8333, 0.6667, 0.0693], ["N", 0.8333, 0.1667, 0.0693], ["Ga", 0.0, 0.5, 0.1112], ["Ga", 0.1667, 0.8333, 0.1112], ["Ga", 0.0, 0.0, 0.1112], ["Ga", 0.1667, 0.3333, 0.1112], ["Ga", 0.3333, 0.6667, 0.1112], ["Ga", 0.3333, 0.1667, 0.1112], ["Ga", 0.5, 0.5, 0.1112], ["Ga", 0.6667, 0.8333, 0.1112], ["Ga", 0.5, 0.0, 0.1112], ["Ga", 0.6667, 0.3333, 0.1112], ["Ga", 0.8333, 0.6667, 0.1112], ["Ga", 0.8333, 0.1667, 0.1112], ["N", 0.1667, 0.6667, 0.1249], ["N", 0.3333, 1.0, 0.1249], ["N", 0.1667, 0.1667, 0.1249], ["N", 0.3333, 0.5, 0.1249], ["N", 0.5, 0.8333, 0.1249], ["N", 0.5, 0.3333, 0.1249], ["N", 0.6667, 0.6667, 0.1249], ["N", 0.8333, 1.0, 0.1249], ["N", 0.6667, 0.1667, 0.1249], ["N", 0.8333, 0.5, 0.1249], ["N", 0.0, 0.8333, 0.1249], ["N", 1.0, 0.3333, 0.1249], ["Ga", 0.1667, 0.6667, 0.1667], ["Ga", 0.3333, 1.0, 0.1667], ["Ga", 0.1667, 0.1667, 0.1667], ["Ga", 0.3333, 0.5, 0.1667], ["Ga", 0.5, 0.8333, 0.1667], ["Ga", 0.5, 0.3333, 0.1667], ["Ga", 0.6667, 0.6667, 0.1667], ["Ga", 0.8333, 1.0, 0.1667], ["Ga", 0.6667, 0.1667, 0.1667], ["Ga", 0.8333, 0.5, 0.1667], ["Ga", 0.0, 0.8333, 0.1667], ["Ga", 1.0, 0.3333, 0.1667], ["N", 0.0, 0.5, 0.1804], ["N", 0.1667, 0.8333, 0.1804], ["N", 0.0, 0.0, 0.1804], ["N", 0.1667, 0.3333, 0.1804], ["N", 0.3333, 0.6667, 0.1804], ["N", 0.3333, 0.1667, 0.1804], ["N", 0.5, 0.5, 0.1804], ["N", 0.6667, 0.8333, 0.1804], ["N", 0.5, 0.0, 0.1804], ["N", 0.6667, 0.3333, 0.1804], ["N", 0.8333, 0.6667, 0.1804], ["N", 0.8333, 0.1667, 0.1804], ["Ga", 0.0, 0.5, 0.2223], ["Ga", 0.1667, 0.8333, 0.2223], ["Ga", 0.0, 0.0, 0.2223], ["Ga", 0.1667, 0.3333, 0.2223], ["Ga", 0.3333, 0.6667, 0.2223], ["Ga", 0.3333, 0.1667, 0.2223], ["Ga", 0.5, 0.5, 0.2223], ["Ga", 0.6667, 0.8333, 0.2223], ["Ga", 0.5, 0.0, 0.2223], ["Ga", 0.6667, 0.3333, 0.2223], ["Ga", 0.8333, 0.6667, 0.2223], ["Ga", 0.8333, 0.1667, 0.2223], ["N", 0.1667, 0.6667, 0.236], ["N", 0.3333, 1.0, 0.236], ["N", 0.1667, 0.1667, 0.236], ["N", 0.3333, 0.5, 0.236], ["N", 0.5, 0.8333, 0.236], ["N", 0.5, 0.3333, 0.236], ["N", 0.6667, 0.6667, 0.236], ["N", 0.8333, 1.0, 0.236], ["N", 0.6667, 0.1667, 0.236], ["N", 0.8333, 0.5, 0.236], ["N", 0.0, 0.8333, 0.236], ["N", 1.0, 0.3333, 0.236], ["H", 0.3333, 1.0, 0.2578], ["H", 0.1667, 0.1667, 0.2578], ["H", 0.3333, 0.5, 0.2578], ["H", 0.5, 0.8333, 0.2578], ["H", 0.6667, 0.6667, 0.2578], ["H", 0.6667, 0.1667, 0.2578], ["H", 0.8333, 0.5, 0.2578], ["H", 0.0, 0.8333, 0.2578], ["H", 1.0, 0.3333, 0.2578], ["N", 0.8871, 0.9072, 0.9084], ["O", 0.3093, 0.2353, 0.7468], ["Ta", 0.9875, 0.1815, 0.832], ["N", 0.0368, 0.1442, 0.7958], ["O", 0.6938, 0.8872, 0.7416], ["Mg", 0.4608, 0.6446, 0.6709], ["Ta", 0.7272, 0.8763, 0.881], ["O", 0.688, 0.3697, 0.64], ["N", 0.2151, 0.9797, 0.7905], ["Mg", 0.8151, 0.9995, 0.7777], ["N", 0.3033, 0.4615, 0.6931], ["N", 0.8336, 0.1525, 0.9584], ["O", 0.3535, 0.2818, 0.8041], ["Ta", 0.9772, 0.6249, 0.7165], ["O", 0.5042, 0.3181, 0.8622], ["O", 0.3181, 0.7911, 0.8], ["Mg", 0.097, 0.0592, 0.886], ["N", 0.4859, 0.4941, 0.9598], ["N", 0.0416, 0.0, 0.7473], ["O", 0.5717, 0.8777, 0.8593], ["O", 0.9692, 0.991, 0.6401], ["N", 0.9771, 0.9785, 0.9607], ["Ta", 0.5062, 0.9712, 0.8882], ["Mg", 0.6597, 0.5023, 0.9458], ["Ta", 0.1314, 0.4589, 0.7097], ["Mg", 0.6355, 0.1559, 0.764], ["O", 0.8026, 0.3331, 0.9106], ["Mg", 0.0054, 0.3311, 0.9444], ["O", 0.0276, 0.5081, 0.9596], ["O", 0.9992, 0.8205, 0.6929], ["O", 0.7074, 0.714, 0.8554], ["O", 0.4978, 0.0396, 0.9612], ["N", 0.1153, 0.529, 0.8589], ["Ta", 0.704, 0.1851, 0.823], ["O", 0.8347, 0.6624, 0.7382], ["O", 0.855, 0.6636, 0.9546], ["O", 0.3467, 0.8685, 0.9122], ["O", 0.8478, 0.1928, 0.7578], ["O", 0.3796, 0.4871, 0.9129], ["Mg", 0.2715, 0.0094, 0.6615], ["O", 0.0249, 0.5387, 0.7953], ["O", 0.2191, 0.0871, 0.8515], ["N", 0.4465, 0.9692, 0.7483], ["O", 0.6191, 0.1401, 0.8605], ["O", 0.3375, 0.1857, 0.9589], ["Ta", 0.3047, 0.3207, 0.9398], ["N", 0.9855, 0.2991, 0.6904], ["Mg", 0.894, 0.5121, 0.9333], ["Mg", 0.4958, 0.8415, 0.8194], ["Mg", 0.8578, 0.1368, 0.7175], ["O", 0.1085, 0.7632, 0.7485], ["O", 0.6647, 0.4742, 0.9047], ["Mg", 0.1834, 0.6716, 0.6544], ["O", 0.4625, 0.7776, 0.6982], ["N", 0.1304, 0.6253, 0.6958], ["Ta", 0.6676, 0.3232, 0.8847], ["N", 0.9104, 0.2979, 0.8199], ["Mg", 0.2146, 0.9239, 0.8335], ["O", 0.7014, 0.3633, 0.9601], ["Mg", 0.3374, 0.0169, 0.9379], ["Mg", 0.5423, 0.37, 0.7799], ["Ta", 0.6719, 0.5009, 0.6666], ["Mg", 0.9585, 0.8015, 0.7662], ["Ta", 0.69, 0.6935, 0.8146], ["O", 0.536, 0.7006, 0.8048], ["N", 0.1634, 0.4151, 0.7506], ["Mg", 0.6785, 0.7027, 0.7299], ["N", 0.0597, 0.7253, 0.8467], ["Ta", 0.9966, 0.3843, 0.7695], ["O", 0.0589, 0.6679, 0.9105], ["Mg", 0.8524, 0.8227, 0.667], ["Ta", 0.9905, 0.1692, 0.6603], ["Ta", 0.9807, 0.5333, 0.8354], ["Ta", 0.085, 0.0016, 0.7082], ["Mg", 0.676, 0.4613, 0.7281], ["O", 0.1568, 0.9593, 0.9126], ["N", 0.5004, 0.354, 0.689], ["O", 0.6719, 0.5283, 0.804], ["O", 0.2036, 0.8464, 0.6392], ["Ta", 0.8027, 0.9778, 0.9416], ["O", 0.3555, 0.6769, 0.6401], ["O", 0.0141, 0.5136, 0.6384], ["O", 0.3379, 0.1811, 0.6402], ["N", 0.3469, 0.6717, 0.9587], ["Ta", 0.0005, 0.8572, 0.9361], ["O", 0.343, 0.8943, 0.8587], ["Mg", 0.356, 0.4285, 0.7369], ["N", 0.1526, 0.2883, 0.8528], ["O", 0.7934, 0.662, 0.6393], ["Ta", 0.2278, 0.457, 0.8809], ["O", 0.5915, 0.2841, 0.7455], ["O", 0.7952, 0.4215, 0.8536], ["O", 0.32, 0.6586, 0.8885], ["O", 0.8795, 0.0188, 0.8554], ["O", 0.1636, 0.3187, 0.9622], ["O", 0.5492, 0.5196, 0.7463], ["O", 0.1728, 0.1729, 0.6841], ["O", 0.9144, 0.0154, 0.6926], ["Ta", 0.4884, 0.6559, 0.9408], ["Ta", 0.186, 0.7212, 0.8785], ["Mg", 0.4297, 0.1855, 0.7219], ["O", 0.2701, 0.0245, 0.703], ["Ta", 0.3355, 0.2829, 0.8442], ["N", 0.9561, 0.4673, 0.7384], ["O", 0.6621, 0.6698, 0.6849], ["O", 0.5267, 0.1443, 0.9069], ["O", 0.0939, 0.3734, 0.9081], ["N", 0.6578, 0.8174, 0.9602], ["Mg", 0.8646, 0.3667, 0.6613], ["Mg", 0.6683, 0.1818, 0.942], ["Mg", 0.5627, 0.5453, 0.8809], ["O", 0.1606, 0.3023, 0.6391], ["O", 0.6005, 0.7118, 0.9041], ["O", 0.6217, 0.2548, 0.7992], ["N", 0.6771, 0.9858, 0.9081], ["O", 0.2387, 0.2293, 0.9057], ["N", 0.8512, 0.1809, 0.64], ["N", 0.8117, 0.5055, 0.6907], ["Mg", 0.1943, 0.698, 0.9431], ["O", 0.1584, 0.8443, 0.9605], ["N", 0.6679, 0.0265, 0.8026], ["Ta", 0.3422, 0.3358, 0.6687], ["O", 0.3963, 0.4768, 0.8569], ["Ta", 0.1815, 0.1255, 0.7761], ["Ta", 0.5559, 0.9175, 0.7235], ["Ta", 0.2763, 0.8679, 0.7702], ["O", 0.4797, 0.4864, 0.6414], ["O", 0.835, 0.8324, 0.7919], ["O", 0.6675, 0.081, 0.7049]]}, "structure_after_r2scan": {"lattice_angstrom": [[9.567, 5.524, 0.0], [-9.567, 5.524, 0.0], [0.0, 0.0, 46.731]], "sites_fractional": [["Ga", 0.0006, 0.5002, 0.6007], ["Ga", 0.1682, 0.8318, 0.6013], ["Ga", 0.9984, 0.9974, 0.6014], ["Ga", 0.1618, 0.3303, 0.6002], ["Ga", 0.3324, 0.6633, 0.6022], ["Ga", 0.3327, 0.1709, 0.601], ["Ga", 0.4937, 0.4974, 0.6014], ["Ga", 0.6684, 0.8343, 0.593], ["Ga", 0.499, 0.0023, 0.5935], ["Ga", 0.6679, 0.3389, 0.6013], ["Ga", 0.832, 0.6639, 0.6016], ["Ga", 0.834, 0.1688, 0.6016], ["N", 0.1702, 0.668, 0.5865], ["N", 0.3327, 0.0032, 0.5864], ["N", 0.1637, 0.1633, 0.5865], ["N", 0.3303, 0.4976, 0.5869], ["N", 0.4995, 0.834, 0.5865], ["N", 0.5004, 0.3357, 0.587], ["N", 0.662, 0.6637, 0.5868], ["N", 0.8337, 0.0013, 0.5859], ["N", 0.6666, 0.1701, 0.5871], ["N", 0.8337, 0.5015, 0.5863], ["N", 0.9993, 0.8312, 0.5878], ["N", 0.9987, 0.3329, 0.5859], ["Ga", 0.1666, 0.6664, 0.5454], ["Ga", 0.3309, 0.0005, 0.5443], ["Ga", 0.1662, 0.1664, 0.5452], ["Ga", 0.3325, 0.4992, 0.5453], ["Ga", 0.498, 0.8316, 0.5436], ["Ga", 0.5002, 0.3336, 0.5454], ["Ga", 0.6661, 0.6637, 0.5444], ["Ga", 0.8359, 0.0026, 0.5442], ["Ga", 0.669, 0.1696, 0.5446], ["Ga", 0.8341, 0.5005, 0.5452], ["Ga", 0.9998, 0.8329, 0.5457], ["Ga", 0.0008, 0.3343, 0.545], ["N", 0.0, 0.5, 0.5311], ["N", 0.1667, 0.8333, 0.5311], ["N", 0.0, 0.0, 0.5311], ["N", 0.1667, 0.3333, 0.5311], ["N", 0.3333, 0.6667, 0.5311], ["N", 0.3333, 0.1667, 0.5311], ["N", 0.5, 0.5, 0.5311], ["N", 0.6667, 0.8333, 0.5311], ["N", 0.5, 0.0, 0.5311], ["N", 0.6667, 0.3333, 0.5311], ["N", 0.8333, 0.6667, 0.5311], ["N", 0.8333, 0.1667, 0.5311], ["Ga", 0.0, 0.5, 0.4892], ["Ga", 0.1667, 0.8333, 0.4892], ["Ga", 0.0, 0.0, 0.4892], ["Ga", 0.1667, 0.3333, 0.4892], ["Ga", 0.3333, 0.6667, 0.4892], ["Ga", 0.3333, 0.1667, 0.4892], ["Ga", 0.5, 0.5, 0.4892], ["Ga", 0.6667, 0.8333, 0.4892], ["Ga", 0.5, 0.0, 0.4892], ["Ga", 0.6667, 0.3333, 0.4892], ["Ga", 0.8333, 0.6667, 0.4892], ["Ga", 0.8333, 0.1667, 0.4892], ["N", 0.1667, 0.6667, 0.4755], ["N", 0.3333, 1.0, 0.4755], ["N", 0.1667, 0.1667, 0.4755], ["N", 0.3333, 0.5, 0.4755], ["N", 0.5, 0.8333, 0.4755], ["N", 0.5, 0.3333, 0.4755], ["N", 0.6667, 0.6667, 0.4755], ["N", 0.8333, 1.0, 0.4755], ["N", 0.6667, 0.1667, 0.4755], ["N", 0.8333, 0.5, 0.4755], ["N", 0.0, 0.8333, 0.4755], ["N", 1.0, 0.3333, 0.4755], ["Ga", 0.1667, 0.6667, 0.4337], ["Ga", 0.3333, 1.0, 0.4337], ["Ga", 0.1667, 0.1667, 0.4337], ["Ga", 0.3333, 0.5, 0.4337], ["Ga", 0.5, 0.8333, 0.4337], ["Ga", 0.5, 0.3333, 0.4337], ["Ga", 0.6667, 0.6667, 0.4337], ["Ga", 0.8333, 1.0, 0.4337], ["Ga", 0.6667, 0.1667, 0.4337], ["Ga", 0.8333, 0.5, 0.4337], ["Ga", 0.0, 0.8333, 0.4337], ["Ga", 1.0, 0.3333, 0.4337], ["N", 0.0, 0.5, 0.42], ["N", 0.1667, 0.8333, 0.42], ["N", 0.0, 0.0, 0.42], ["N", 0.1667, 0.3333, 0.42], ["N", 0.3333, 0.6667, 0.42], ["N", 0.3333, 0.1667, 0.42], ["N", 0.5, 0.5, 0.42], ["N", 0.6667, 0.8333, 0.42], ["N", 0.5, 0.0, 0.42], ["N", 0.6667, 0.3333, 0.42], ["N", 0.8333, 0.6667, 0.42], ["N", 0.8333, 0.1667, 0.42], ["Ga", 0.0, 0.5, 0.3781], ["Ga", 0.1667, 0.8333, 0.3781], ["Ga", 0.0, 0.0, 0.3781], ["Ga", 0.1667, 0.3333, 0.3781], ["Ga", 0.3333, 0.6667, 0.3781], ["Ga", 0.3333, 0.1667, 0.3781], ["Ga", 0.5, 0.5, 0.3781], ["Ga", 0.6667, 0.8333, 0.3781], ["Ga", 0.5, 0.0, 0.3781], ["Ga", 0.6667, 0.3333, 0.3781], ["Ga", 0.8333, 0.6667, 0.3781], ["Ga", 0.8333, 0.1667, 0.3781], ["N", 0.1667, 0.6667, 0.3644], ["N", 0.3333, 1.0, 0.3644], ["N", 0.1667, 0.1667, 0.3644], ["N", 0.3333, 0.5, 0.3644], ["N", 0.5, 0.8333, 0.3644], ["N", 0.5, 0.3333, 0.3644], ["N", 0.6667, 0.6667, 0.3644], ["N", 0.8333, 1.0, 0.3644], ["N", 0.6667, 0.1667, 0.3644], ["N", 0.8333, 0.5, 0.3644], ["N", 0.0, 0.8333, 0.3644], ["N", 1.0, 0.3333, 0.3644], ["H", 0.3333, 1.0, 0.3426], ["H", 0.1667, 0.1667, 0.3426], ["H", 0.3333, 0.5, 0.3426], ["H", 0.5, 0.8333, 0.3426], ["H", 0.6667, 0.6667, 0.3426], ["H", 0.6667, 0.1667, 0.3426], ["H", 0.8333, 0.5, 0.3426], ["H", 0.0, 0.8333, 0.3426], ["H", 1.0, 0.3333, 0.3426], ["Ga", 0.0041, 0.5, 0.9993], ["Ga", 0.1668, 0.8358, 0.0009], ["Ga", 0.9991, 0.9997, 0.001], ["Ga", 0.1671, 0.3317, 0.0029], ["Ga", 0.3366, 0.6676, 0.9995], ["Ga", 0.3352, 0.168, 0.9998], ["Ga", 0.4961, 0.4972, 0.0004], ["Ga", 0.6634, 0.8301, 0.0008], ["Ga", 0.4998, 0.003, 0.9989], ["Ga", 0.6717, 0.3356, 0.9993], ["Ga", 0.8386, 0.6678, 0.9988], ["Ga", 0.8324, 0.1627, 0.9995], ["N", 0.1688, 0.6681, 0.0133], ["N", 0.3325, 0.0017, 0.0139], ["N", 0.1675, 0.1642, 0.0144], ["N", 0.3331, 0.5002, 0.0148], ["N", 0.5002, 0.8361, 0.0139], ["N", 0.5026, 0.3332, 0.0134], ["N", 0.6689, 0.6633, 0.013], ["N", 0.8314, 0.9971, 0.0145], ["N", 0.6694, 0.1689, 0.0136], ["N", 0.8388, 0.5034, 0.0132], ["N", 0.9988, 0.832, 0.0141], ["N", 0.999, 0.3318, 0.0137], ["Ga", 0.1671, 0.6667, 0.0551], ["Ga", 0.3336, 0.0005, 0.0554], ["Ga", 0.167, 0.1658, 0.0559], ["Ga", 0.3337, 0.5007, 0.056], ["Ga", 0.4999, 0.8342, 0.0553], ["Ga", 0.5006, 0.3332, 0.0552], ["Ga", 0.6675, 0.6662, 0.0551], ["Ga", 0.8329, 0.9999, 0.0557], ["Ga", 0.667, 0.1669, 0.055], ["Ga", 0.8342, 0.5007, 0.055], ["Ga", 0.9994, 0.8327, 0.0556], ["Ga", 0.999, 0.333, 0.0555], ["N", 0.0, 0.5, 0.0693], ["N", 0.1667, 0.8333, 0.0693], ["N", 0.0, 0.0, 0.0693], ["N", 0.1667, 0.3333, 0.0693], ["N", 0.3333, 0.6667, 0.0693], ["N", 0.3333, 0.1667, 0.0693], ["N", 0.5, 0.5, 0.0693], ["N", 0.6667, 0.8333, 0.0693], ["N", 0.5, 0.0, 0.0693], ["N", 0.6667, 0.3333, 0.0693], ["N", 0.8333, 0.6667, 0.0693], ["N", 0.8333, 0.1667, 0.0693], ["Ga", 0.0, 0.5, 0.1112], ["Ga", 0.1667, 0.8333, 0.1112], ["Ga", 0.0, 0.0, 0.1112], ["Ga", 0.1667, 0.3333, 0.1112], ["Ga", 0.3333, 0.6667, 0.1112], ["Ga", 0.3333, 0.1667, 0.1112], ["Ga", 0.5, 0.5, 0.1112], ["Ga", 0.6667, 0.8333, 0.1112], ["Ga", 0.5, 0.0, 0.1112], ["Ga", 0.6667, 0.3333, 0.1112], ["Ga", 0.8333, 0.6667, 0.1112], ["Ga", 0.8333, 0.1667, 0.1112], ["N", 0.1667, 0.6667, 0.1249], ["N", 0.3333, 1.0, 0.1249], ["N", 0.1667, 0.1667, 0.1249], ["N", 0.3333, 0.5, 0.1249], ["N", 0.5, 0.8333, 0.1249], ["N", 0.5, 0.3333, 0.1249], ["N", 0.6667, 0.6667, 0.1249], ["N", 0.8333, 1.0, 0.1249], ["N", 0.6667, 0.1667, 0.1249], ["N", 0.8333, 0.5, 0.1249], ["N", 0.0, 0.8333, 0.1249], ["N", 1.0, 0.3333, 0.1249], ["Ga", 0.1667, 0.6667, 0.1667], ["Ga", 0.3333, 1.0, 0.1667], ["Ga", 0.1667, 0.1667, 0.1667], ["Ga", 0.3333, 0.5, 0.1667], ["Ga", 0.5, 0.8333, 0.1667], ["Ga", 0.5, 0.3333, 0.1667], ["Ga", 0.6667, 0.6667, 0.1667], ["Ga", 0.8333, 1.0, 0.1667], ["Ga", 0.6667, 0.1667, 0.1667], ["Ga", 0.8333, 0.5, 0.1667], ["Ga", 0.0, 0.8333, 0.1667], ["Ga", 1.0, 0.3333, 0.1667], ["N", 0.0, 0.5, 0.1804], ["N", 0.1667, 0.8333, 0.1804], ["N", 0.0, 0.0, 0.1804], ["N", 0.1667, 0.3333, 0.1804], ["N", 0.3333, 0.6667, 0.1804], ["N", 0.3333, 0.1667, 0.1804], ["N", 0.5, 0.5, 0.1804], ["N", 0.6667, 0.8333, 0.1804], ["N", 0.5, 0.0, 0.1804], ["N", 0.6667, 0.3333, 0.1804], ["N", 0.8333, 0.6667, 0.1804], ["N", 0.8333, 0.1667, 0.1804], ["Ga", 0.0, 0.5, 0.2223], ["Ga", 0.1667, 0.8333, 0.2223], ["Ga", 0.0, 0.0, 0.2223], ["Ga", 0.1667, 0.3333, 0.2223], ["Ga", 0.3333, 0.6667, 0.2223], ["Ga", 0.3333, 0.1667, 0.2223], ["Ga", 0.5, 0.5, 0.2223], ["Ga", 0.6667, 0.8333, 0.2223], ["Ga", 0.5, 0.0, 0.2223], ["Ga", 0.6667, 0.3333, 0.2223], ["Ga", 0.8333, 0.6667, 0.2223], ["Ga", 0.8333, 0.1667, 0.2223], ["N", 0.1667, 0.6667, 0.236], ["N", 0.3333, 1.0, 0.236], ["N", 0.1667, 0.1667, 0.236], ["N", 0.3333, 0.5, 0.236], ["N", 0.5, 0.8333, 0.236], ["N", 0.5, 0.3333, 0.236], ["N", 0.6667, 0.6667, 0.236], ["N", 0.8333, 1.0, 0.236], ["N", 0.6667, 0.1667, 0.236], ["N", 0.8333, 0.5, 0.236], ["N", 0.0, 0.8333, 0.236], ["N", 1.0, 0.3333, 0.236], ["H", 0.3333, 1.0, 0.2578], ["H", 0.1667, 0.1667, 0.2578], ["H", 0.3333, 0.5, 0.2578], ["H", 0.5, 0.8333, 0.2578], ["H", 0.6667, 0.6667, 0.2578], ["H", 0.6667, 0.1667, 0.2578], ["H", 0.8333, 0.5, 0.2578], ["H", 0.0, 0.8333, 0.2578], ["H", 1.0, 0.3333, 0.2578], ["N", 0.8917, 0.9058, 0.9081], ["O", 0.3122, 0.2337, 0.7473], ["Ta", 0.9942, 0.1725, 0.8321], ["N", 0.0359, 0.1265, 0.7964], ["O", 0.6916, 0.8835, 0.7415], ["Mg", 0.4583, 0.6406, 0.6711], ["Ta", 0.7324, 0.8671, 0.8807], ["O", 0.6865, 0.3652, 0.6401], ["N", 0.2155, 0.9726, 0.7902], ["Mg", 0.8106, 0.9932, 0.7784], ["N", 0.301, 0.4565, 0.6934], ["N", 0.8316, 0.1467, 0.9586], ["O", 0.356, 0.2684, 0.8051], ["Ta", 0.9746, 0.616, 0.7175], ["O", 0.5222, 0.3221, 0.8629], ["O", 0.3147, 0.7934, 0.8022], ["Mg", 0.1202, 0.0614, 0.8861], ["N", 0.4795, 0.4918, 0.9594], ["N", 0.046, 0.9949, 0.7471], ["O", 0.5753, 0.8695, 0.8601], ["O", 0.9683, 0.9872, 0.6403], ["N", 0.975, 0.9758, 0.9609], ["Ta", 0.5155, 0.9694, 0.8882], ["Mg", 0.6564, 0.5018, 0.9453], ["Ta", 0.1298, 0.4521, 0.71], ["Mg", 0.6362, 0.1525, 0.764], ["O", 0.8185, 0.3284, 0.9112], ["Mg", 0.0043, 0.3252, 0.9428], ["O", 0.0247, 0.5013, 0.9596], ["O", 0.9972, 0.8148, 0.693], ["O", 0.71, 0.7076, 0.8545], ["O", 0.4959, 0.0394, 0.9615], ["N", 0.13, 0.5186, 0.8611], ["Ta", 0.7138, 0.1846, 0.8228], ["O", 0.8331, 0.6574, 0.7382], ["O", 0.855, 0.6625, 0.9552], ["O", 0.3523, 0.8685, 0.9117], ["O", 0.8474, 0.1845, 0.7583], ["O", 0.3979, 0.4807, 0.9114], ["Mg", 0.2692, 0.0066, 0.6613], ["O", 0.0383, 0.5361, 0.7956], ["O", 0.2397, 0.0732, 0.8518], ["N", 0.4473, 0.9632, 0.7494], ["O", 0.6302, 0.1375, 0.8604], ["O", 0.3309, 0.1854, 0.9595], ["Ta", 0.2987, 0.3177, 0.9381], ["N", 0.9837, 0.2916, 0.6912], ["Mg", 0.8899, 0.5095, 0.9334], ["Mg", 0.4944, 0.8396, 0.8208], ["Mg", 0.8542, 0.1285, 0.718], ["O", 0.1035, 0.7533, 0.7491], ["O", 0.6882, 0.4762, 0.9051], ["Mg", 0.1806, 0.6674, 0.6551], ["O", 0.4567, 0.7713, 0.6984], ["N", 0.1259, 0.6167, 0.6962], ["Ta", 0.6827, 0.3202, 0.8852], ["N", 0.9226, 0.2937, 0.8191], ["Mg", 0.2266, 0.9064, 0.8323], ["O", 0.6996, 0.3629, 0.9601], ["Mg", 0.3358, 0.0161, 0.9378], ["Mg", 0.5388, 0.3602, 0.7802], ["Ta", 0.6704, 0.496, 0.6671], ["Mg", 0.9559, 0.7972, 0.766], ["Ta", 0.6809, 0.6848, 0.8138], ["O", 0.5262, 0.6939, 0.8057], ["N", 0.1617, 0.4067, 0.7504], ["Mg", 0.6777, 0.6993, 0.73], ["N", 0.0706, 0.7123, 0.8484], ["Ta", 0.9971, 0.3778, 0.7698], ["O", 0.0648, 0.661, 0.9109], ["Mg", 0.851, 0.8174, 0.6673], ["Ta", 0.9872, 0.1649, 0.6607], ["Ta", 0.9965, 0.5233, 0.836], ["Ta", 0.0841, 0.996, 0.7079], ["Mg", 0.6735, 0.4567, 0.7286], ["O", 0.1584, 0.9528, 0.9135], ["N", 0.497, 0.3503, 0.6889], ["O", 0.6596, 0.5173, 0.8047], ["O", 0.2038, 0.8433, 0.6393], ["Ta", 0.8001, 0.9731, 0.9416], ["O", 0.3534, 0.6744, 0.6404], ["O", 0.0116, 0.5093, 0.6388], ["O", 0.3356, 0.1771, 0.64], ["N", 0.3469, 0.6688, 0.9593], ["Ta", 0.998, 0.8547, 0.9363], ["O", 0.3522, 0.8778, 0.8586], ["Mg", 0.3559, 0.4249, 0.737], ["N", 0.1581, 0.2643, 0.8548], ["O", 0.7919, 0.6588, 0.6395], ["Ta", 0.2426, 0.4463, 0.8811], ["O", 0.5887, 0.2786, 0.7456], ["O", 0.8109, 0.4138, 0.8536], ["O", 0.3204, 0.6412, 0.8955], ["O", 0.8739, 0.0113, 0.854], ["O", 0.1605, 0.314, 0.9633], ["O", 0.5485, 0.5173, 0.7466], ["O", 0.1713, 0.1678, 0.6836], ["O", 0.9119, 0.0101, 0.6928], ["Ta", 0.4838, 0.6545, 0.939], ["Ta", 0.1971, 0.7133, 0.8802], ["Mg", 0.4283, 0.1823, 0.7215], ["O", 0.2698, 0.0192, 0.7029], ["Ta", 0.3451, 0.2686, 0.8453], ["N", 0.9498, 0.458, 0.739], ["O", 0.6607, 0.6646, 0.6851], ["O", 0.5417, 0.1459, 0.907], ["O", 0.1273, 0.3394, 0.9114], ["N", 0.6542, 0.8108, 0.9599], ["Mg", 0.8617, 0.3625, 0.6622], ["Mg", 0.6686, 0.1805, 0.9431], ["Mg", 0.5725, 0.5351, 0.8806], ["O", 0.156, 0.2991, 0.6392], ["O", 0.6132, 0.7041, 0.9041], ["O", 0.6308, 0.2545, 0.7992], ["N", 0.6782, 0.9761, 0.9083], ["O", 0.2803, 0.2226, 0.9041], ["N", 0.8457, 0.1745, 0.6407], ["N", 0.8071, 0.4986, 0.6912], ["Mg", 0.1905, 0.6913, 0.9445], ["O", 0.1572, 0.8404, 0.9611], ["N", 0.6682, 0.0215, 0.8037], ["Ta", 0.3395, 0.3332, 0.6687], ["O", 0.3998, 0.4674, 0.8568], ["Ta", 0.1841, 0.1185, 0.7761], ["Ta", 0.5532, 0.9125, 0.7234], ["Ta", 0.2739, 0.8591, 0.7702], ["O", 0.4756, 0.4844, 0.6414], ["O", 0.8261, 0.822, 0.7908], ["O", 0.6646, 0.0785, 0.7056]]}, "definitions": "The barrier for holes is the channel's valence edge less the insulator's, and that for electrons is the insulator's conduction edge less the channel's. By our own rule, the glass's valence edge passes over one filled level for every 20 anions, which in oxides usually puts it 0.2 to 0.7 eV under the highest, and with nitrogen can put it further. Its conduction edge passes over up to as many empty levels that are spread over fewer than ten atoms.", "run_times": ["r²SCAN and HSE06 on the channel's crystal (4 atoms): 11 s on 16 vCPUs (Intel Xeon).", "melt, quench and vibrations of the glass with PET-MAD, 6 runs (111 atoms): 2,278 to 2,385 s each on 4 vCPUs (AMD EPYC).", "r²SCAN relaxation of the glass in the DFT code, 6 runs (111 atoms): 126 to 722 s each on 16 vCPUs (AMD EPYC, Intel Xeon).", "levels of the glass in the DFT code, once with HSE06 and twice with dielectric-dependent PBE0, 6 runs (111 atoms): 217 to 468 s each on 16 vCPUs (AMD EPYC, Intel Xeon).", "melt and quench of the insulator on the channel with PET-MAD, 10 runs (297 atoms): 1,344 to 1,800 s each on 16 vCPUs (AMD EPYC, Intel Xeon).", "r²SCAN relaxation of the stack in the DFT code, 10 runs (387 atoms): 414 to 1,627 s each on 16 vCPUs (AMD EPYC, Intel Xeon)."]}